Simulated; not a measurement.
{"formula": "AsCl3", "space_group": "P2_12_12_1", "property": "orbital make-up of the electronic states", "method": {"name": "r²SCAN+rVV10, with Löwdin's projections of the states", "program": "our DFT code", "known_error": "In our tests on 61 crystals, our DFT code and VASP agreed within 0.05 eV on a centre and 1 point on a share nine times in ten, but another choice of orbitals often changes a share by 10 to 60% of itself, and typically moves a centre by 0.1 eV, or by 0.3 for an early metal's d and 0.7 for a metal's p."}, "notes": ["Our DFT code projects the states on free atoms' orbitals, made orthogonal by Löwdin's method, and our own script averages over energy, so counts and shares are approximate.", "A shell's centre is the mean energy of the middle 80% of its filled states, over all its element's atoms, and its marks are the means around their 10% and 90% points. Its count includes its share of the bonds, so a formally empty shell has one too.", "Energies are from the valence-band top, and states are counted down to −17 eV. A shell may have gaps between its marks, so its centre is a mean and needn't be a level. Weight in a distant band can pull a mark far out, and the centre too.", "The shares of the highest filled and the lowest empty state are means over any states that are degenerate with them. Those within 0.3 eV can differ, since a flatter band nearby can outweigh that state.", "The rest of the states lies in shells that aren't named, such as most elements' outer s, or in no orbital, as between the atoms.", "The remaining notes are on the crystal's structure and ground state.", "In a crystal of molecules, the gap in r²SCAN+rVV10 was typically 35 to 45% narrower than by G₀W₀ in our tests."], "values": {"filled_shells": {"As 4s": {"electrons_per_atom": 1.8, "centre_eV": -9.14, "lower_mark_eV": -15.8, "upper_mark_eV": -0.8}, "As 4p": {"electrons_per_atom": 2.4, "centre_eV": null, "lower_mark_eV": null, "upper_mark_eV": -1.0}, "Cl 3p": {"electrons_per_atom": 5.3, "centre_eV": -1.89, "lower_mark_eV": -4.5, "upper_mark_eV": -0.6}}, "shares_within_0.3_eV_of_the_valence_band_top_percent": {"Cl 3p": 76, "As 4s": 14, "As 4p": 10, "the rest": 1}, "shares_within_0.3_eV_of_the_conduction_band_bottom_percent": {"As 4p": 54, "Cl 3p": 31, "As 4s": 4, "the rest": 11}, "shares_of_the_highest_filled_state_percent": {"Cl 3p": 77, "As 4s": 14, "As 4p": 9, "the rest": 1}, "shares_of_the_lowest_empty_state_percent": {"As 4p": 57, "Cl 3p": 27, "As 4s": 3, "the rest": 12}}, "structure": {"cell": {"a": 4.123, "b": 9.389, "c": 11.315}, "sites": [["As", "4a", 0.0019, 0.1972, 0.2876], ["Cl", "4a", 0.2286, 0.7973, 0.6206], ["Cl", "4a", 0.2341, 0.6343, 0.8828], ["Cl", "4a", 0.2459, 0.9851, 0.8667]], "relaxed_in": "r²SCAN+rVV10", "starting_structure": "a measured one from the Crystallography Open Database"}, "ground_state": {"method": "r²SCAN+rVV10", "program": "our DFT code", "energy_above_hull_meV_per_atom": 0, "magnetic_order": "none"}, "notes_on_the_results": {"notes": ["Part of As 4p lies far down, among the s bands, which pull its lower mark down to −14.5 eV, and can pull its centre too, which comes out at −4.65 eV, so neither is given as a value.", "The remaining notes are on the crystal's structure and ground state.", "Its volume ends 5% smaller than in the measured structure from which it began. The calculation leaves out thermal and zero-point expansion."]}, "run_times": {"this_property": ["Our DFT code, r²SCAN+rVV10 single point with density of states (16 atoms, 54 k-points, 420-point k-mesh for the density of states): 54 s on 16 vCPUs (AMD EPYC)."]}}